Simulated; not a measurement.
{"formula": "Ti2O3", "space_group": "Pnma", "property": "surface energy and band edges", "of": {"face": "(1 0 0)", "termination": "O, with Ti at 0.14 Å beneath it as cut"}, "method": {"name": "r²SCAN+U (U = 1.4 eV on Ti) on a slab", "program": "dft", "known_error": "Magnets with a gap are untested, and on ten faces of other crystals ionisation energies were on average 0.8 eV too low in r²SCAN and 0.4 eV off in HSE06, and up to 1.7 and 1.1 too low. No slab in those tests had a U."}, "notes": ["Those differ slightly, which adds to the error of any difference between the runs, and can by itself fail a check.", "The slab was started in the crystal's magnetic order, and no other was tried at the face.", "The band edges are the crystal's own, and leave out the face's states in the gap.", "The moments are sizes, for each element's outermost atoms, however deep those lie. Each is within a sphere whose radius is about 0.4 of its atom's shortest bond, so a change in that bond at the face changes the value by that alone.", "The cut breaks 25.5 Ti–O (2.08 to 2.13 Å) bonds per nm², for the two new faces together.", "With a U, the d or f electrons at a face may have several states, and no other was sought.", "The slab is bare and stoichiometric. A learned potential (PET-OMat) chose its cut and starting positions, from which r²SCAN+U relaxed it, with its middle held. A reconstruction may have been missed.", "The remaining notes are on the crystal's structure and ground state.", "A real form can lie above another if it is made at high pressure or temperature. DFT can also misrank two forms, as r²SCAN puts rutile above anatase, and hcp Co above bcc.", "r²SCAN+U can choose the wrong magnetic order, or give one to a crystal that really has none.", "A U can give moments to a compound with one d electron that really has none, as it does the metal SrVO₃, and VO₂, whose ions really pair."], "caution": "Some of these results are doubtful; see the notes after them.", "values": {"surface_energy_J_per_m2": 1.42, "ionisation_energy_eV": 4.63, "electron_affinity_eV": 3.75, "gap_at_face_eV": 0.31, "filled_surface_states_above_valence_top_eV": 0.13, "empty_surface_states_below_conduction_bottom_eV": 0.44, "tensile_surface_stress_averaged_over_directions_N_per_m": 1.5, "outer_atoms_move_out_from_slab_middle_A": {"O": 0.65}, "moment_within_spheres_of_topmost_atoms_μB": {"Ti": 0.02}, "their_moment_within_spheres_in_the_crystal_μB": {"Ti": 0.46}}, "structure": {"cell": {"a": 7.846, "b": 2.881, "c": 8.173}, "sites": [["Ti", "4c", 0.0249, 0.25, 0.1842], ["Ti", "4c", 0.1926, 0.25, 0.5172], ["O", "4c", 0.1213, 0.25, 0.9472], ["O", "4c", 0.29, 0.25, 0.1893], ["O", "4c", 0.4436, 0.25, 0.8749]], "relaxed_in": "r²SCAN+U (U = 1.4 eV on Ti)", "starting_structure": "a calculated one from the Materials Project", "slab": {"atoms": 120, "thickness_A": 23.5, "surface_cell": {"a": 5.76, "b": 8.17, "gamma": 90.0}}}, "ground_state": {"method": "r²SCAN+U", "program": "dft", "energy_above_hull_meV_per_atom": 63, "magnetic_order": "antiferromagnetic"}, "notes_on_the_results": {"notes": ["A calculation of the band edges in HSE06 failed.", "The surface stress isn't converged with thickness: a thinner slab gives 1.8 N/m.", "The remaining notes are on the crystal's structure and ground state.", "The crystal lies 63 meV per atom above another structure of this formula, one from OQMD in space group Immm.", "Another structure of this formula, one from the Materials Project in space group C2/c, lies 52 meV per atom below the crystal.", "In its magnetic order, a distortion shifts atoms by up to 0.01 Å, which is averaged out in the structure that is given."]}, "run_times": {"this_property": ["The learned potential PET-OMat, first guess at the structure, which DFT may not use (40 atoms): 8 s on 4 vCPUs (AMD EPYC).", "The learned potential PET-OMat, screening and relaxations of candidate slabs, 4 runs: from 70 s (at most 96 atoms, 1 face) to 11 min (at most 200 atoms, 9 faces) on 16 vCPUs (AMD EPYC), summing to 16 min.", "r²SCAN+U relaxation in a fixed cell, with its SCF unconverged (80 atoms, 8 k-points, spin-polarised, cell with vacuum): 12 min on 16 vCPUs (AMD EPYC).", "r²SCAN+U relaxation in a fixed cell (80 atoms, 8 k-points, spin-polarised, cell with vacuum, 12 steps): 92 min on 32 vCPUs (AMD EPYC).", "r²SCAN+U single point, 15 runs (spin-polarised): from 28 s (40 atoms, 90 k-points) to 5.2 min (120 atoms, 20 k-points, cell with vacuum) on 16 vCPUs, summing to 28 min.", "r²SCAN+U relaxation in a fixed cell, 7 runs (spin-polarised, cell with vacuum): from 1.9 min (80 atoms, 8 k-points, 9 steps) to 6.8 min (120 atoms, 12 k-points, 8 steps) on 16 vCPUs, summing to 30 min.", "r²SCAN+U single point with band energies, 6 runs (spin-polarised): from 16 s (40 atoms, 24 k-points, bands at 1 k-point) to 11 min (120 atoms, 20 k-points, bands at 22 k-points, cell with vacuum) on 16 vCPUs, summing to 30 min.", "HSE06 single point with band energies (40 atoms, 24 k-points, bands at 1 k-point, spin-polarised): 2.0 min on 16 vCPUs (AMD EPYC).", "HSE06 single point (80 atoms, 6 k-points, spin-polarised, cell with vacuum): 4.2 h on 32 vCPUs (AMD EPYC).", "HSE06 single point, with its SCF unconverged, 2 runs (80 atoms, 6 k-points, spin-polarised, cell with vacuum): 6.8 to 14 min each on 32 vCPUs (AMD EPYC).", "HSE06 single point, with its SCF unconverged (80 atoms, 6 k-points, spin-polarised, cell with vacuum): 16 min on 16 vCPUs (AMD EPYC).", "HSE06 single point, unfinished, 2 runs (80 atoms, spin-polarised, cell with vacuum): 5.0 h (9 k-points) and 10 h (6 k-points) on 16 vCPUs (AMD EPYC).", "Together these used 470 vCPU-hours.", "These runs were for 4 cuts of its faces together."]}}